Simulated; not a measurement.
{"formula": "FeTi2S4", "space_group": "C2/m", "property": "Bader charges", "method": {"name": "r²SCAN, with Bader's analysis of the density", "program": "our DFT code", "known_error": "In our tests on over 100 crystals, our DFT code's and VASP's mean charges of an element differed by 0.01 e in the median, and by about 0.3 e at most, in perchlorates, where our DFT code's match a calculation with all the electrons."}, "notes": ["Sites are numbered by element in the order of the structure's list, and are given only where an element's atoms differ by 0.05 e or more.", "A Bader charge is not an oxidation state: in a salt it's usually smaller, and in an alloy it also counts how the atoms share the space.", "Our own script averages the atoms' charges, and gives any maximum of the density on a bond between two like atoms of a non-metal or metalloid to those atoms.", "Electrons between the atoms, as in an electride, count as an atom's unless the density has a maximum there.", "The remaining notes are on the crystal's structure and ground state.", "Without a U, r²SCAN can turn an insulating sulfide or selenide with moments into a metal, as r²SCAN did GaV₄S₈ in our tests, though most such metals had no gap in HSE06 either.", "r²SCAN can give a metal moments that are too large, or that the real one lacks, and can choose the wrong order.", "r²SCAN puts the magnetic metals Cr, Fe and Co too low in energy beside many of their compounds, so this crystal's energy above the hull may be too high."], "values": {"mean_charges_e": {"Fe": 1.02, "Ti": 1.72, "S": -1.11}, "charges_of_unlike_sites_e": {"S1": -1.08, "S2": -1.15}, "mean_basin_volumes_Å3": {"Fe": 10.5, "Ti": 9.2, "S": 22.4}}, "structure": {"cell": {"a": 12.98, "b": 3.441, "c": 5.982, "beta": 117.47}, "sites": [["Fe", "2a", 0, 0, 0], ["Ti", "4i", 0.2553, 0, 0.2391], ["S", "4i", 0.1208, 0, 0.7926], ["S", "4i", 0.3706, 0, 0.7071]], "relaxed_in": "r²SCAN", "starting_structure": "a calculated one from the Materials Project"}, "ground_state": {"method": "r²SCAN", "program": "our DFT code", "energy_above_hull_meV_per_atom": 2, "magnetic_order": "ferrimagnetic"}, "run_times": {"this_property": ["Our DFT code, r²SCAN single point with Bader charges (7 atoms, 960 k-points, spin-polarised): 27 s on 16 vCPUs (AMD EPYC)."]}}